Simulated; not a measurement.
{"formula": "TiTaPd4", "space_group": "P4/mmm", "property": "optical response and colour of a metal", "method": {"name": "r²SCAN", "program": "dft", "known_error": "In our tests on 21 metals, its reflectance near 633 nm missed the measured one by 4 percentage points in the median, but by 19 to 28 in copper, TiN and AuAl₂, and in an earlier test by 38 in VN."}, "notes": ["The spectrum is that of independent particles, without local fields or spin–orbit coupling. The free electrons' damping isn't calculated, but taken as 0.1 eV. The transitions between bands are smeared by 0.1 eV, and their lifetimes, which would smooth peaks and dips, are left out.", "A reflectance is a flat surface's at normal incidence, and the colour is that of its mirror reflection in daylight. They and ε are means over polarisations. The film is free-standing and has that mean ε, and the sunlight is AM1.5G. The sphere is far smaller than the wavelength, and a value for a range is a mean over photon energy.", "The lowest plasmon is taken as the first energy at which ε₁ rises through zero with an ε₂ under 2, or under 5 if that zero is sharp. The strongest peak of energy loss can lie far higher. Over 8 eV ε₁ often grazes zero, so the plasmon can be many eV wide, and another zero could have counted. Its energy hasn't been tested against measurement."], "structure": {"cell": {"a": 3.316, "c": 8.475}, "sites": [["Ti", "1a", 0, 0, 0], ["Ta", "1d", 0.5, 0.5, 0.5], ["Pd", "2g", 0, 0, 0.3387], ["Pd", "2h", 0.5, 0.5, 0.16]], "relaxed_in": "r²SCAN", "starting_structure": "a calculated one from the Alexandria database"}, "values": {"unscreened_plasma_energy_of_free_electrons_eV": 4.06, "least_unscreened_plasma_energy_over_polarisations_eV": 3.36, "polarisation_of_plasmon_and_onset": "across c", "lowest_plasmon_eV": 11.24, "interband_onset_eV": null, "reflectance_percent": {"450 nm": 53, "550 nm": 50, "633 nm": 47, "650 nm": 47}, "permittivity_at_633_nm": {"ε1": 18, "ε2": 17}, "interband_ε2": {"0.5 eV": 28, "0.75 eV": 23, "1 eV": 18, "1.25 eV": 12, "1.5 eV": 11, "2 eV": 18, "3 eV": 25, "5 eV": 9.9}, "colour_CIELAB": {"L*": 76, "a*": -1, "b*": -3, "C*": 3}, "sunlight_absorbed_by_an_opaque_piece_percent": 50, "daylight_through_a_10_nm_film_percent": 19, "width_of_hyperbolic_range_eV": 0.0, "absorption_of_a_small_sphere_in_water_um2_per_um3": {"400 to 700 nm": 7.0, "700 to 1350 nm": 5.5}, "mean_interband_ε2_from_800_to_2500_nm": 18}, "ground_state": {"method": "r²SCAN", "program": "dft", "energy_above_hull_meV_per_atom": 13, "magnetic_order": "none"}, "notes_on_the_results": {"notes": ["The free electrons' plasma energy is 4.06 eV (4.4 across c and 3.4 along c). The plasmon is given for light polarised across c, where the crystal conducts best. That polarisation's ε₁ first rises through zero at 1.24 eV, but with an ε₂ of 13 that is too damped to count as a plasmon. The lowest zero that is sharp, or has little loss, is the plasmon at 11.24 eV.", "Up to 8 eV, the mean ε₂ of the transitions between bands has a local peak of 31 at 3.3 eV. For light polarised across c, the ε₂ of the transitions between bands is already over 1 at 0.3 eV, the lowest energy that is looked at, so no onset is given. A clear window, in which it stays under 1 just above the plasmon, is looked for only where the plasmon lies under 5 eV.", "At 633 nm, depending on the polarisation, it reflects 45% across c and 51% along c, a contrast of 5 points by the unrounded values.", "Between 0.5 and 5 eV, a small sphere of it in water absorbs with its most prominent peak at 1.24 eV, where its cross-section for each volume is 7.5 μm² per μm³ and ε is 0.06 + 13i for the polarisation that absorbs most. By 5 eV that cross-section has risen further, to 51. The sphere's plasmon needs ε₁ near −3.5 and a small ε₂.", "From 0.85 eV to 1.23 eV, ε₁ is negative for one polarisation and positive for another, and that is the widest of several such stretches. But to count as hyperbolic it has to be larger in size than ε₂ in both, and no such range is 0.05 eV wide. Within that stretch it comes nearest at 1.08 eV, where ε is −6.2 + 20i across c and 12 + 10i along c.", "The remaining notes are on the crystal's structure and ground state.", "The crystal's relaxation began in space group Pmmm with 6 atoms in the primitive cell, and ended within 0.03 Å of the higher symmetry of space group P4/mmm."]}, "run_times": {"this_property": ["r²SCAN single point with independent-particle optics (6 atoms, 648 k-points, 324-point k-mesh for the optics, 109 bands, k·p interpolation between the k-points): 65 s on 4 vCPUs (AMD EPYC)."]}}